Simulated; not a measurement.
{"series": "Hf on Ti in anatase TiO₂", "what_changes": "the dopant's concentration, and with it the shape of its ordered array", "about": "These values are gathered from the members' own records, and the series may have further members that aren't given here. A pair of members is compared in the methods that have both. The methods disagree on it if two put it in opposite orders, each by more than any stated margin, and it's otherwise too close to tell if one is within that margin. Signs are counted likewise. A percentage is null where the mean size is within the margin. Agreement between methods doesn't show that they're right.", "quantities": [{"quantity": "free electrons for each dopant, with holes negative", "methods_and_checks": ["Plane-wave PAW calculations in VASP 6.6.1 (our patched build) of ordered supercells with the undoped lattice, on r²SCAN's structures (with rVV10 in a layered host), with no spin–orbit coupling. Our own script unfolds their bands onto the host's."], "members": [{"member": "1.56% of the Ti sites (4.6×10²⁰ cm⁻³)", "r²SCAN": 0.0, "TASK": 0.0, "LAK": 0.0}, {"member": "3.12% of the Ti sites (9.1×10²⁰ cm⁻³)", "r²SCAN": 0.0, "TASK": 0.0, "LAK": 0.0}, {"member": "6.25% of the Ti sites (1.8×10²¹ cm⁻³)", "HSE06": 0.0, "r²SCAN": 0.0, "TASK": 0.0, "LAK": 0.0}], "agreement": {"margin": 0.15, "all methods": {"on_each_member's_sign": {"agree": 0, "disagree": 0, "too_close_to_tell": 3}, "on_each_pair's_order": {"agree": 0, "disagree": 0, "too_close_to_tell": 3}}, "TASK against r²SCAN": {"on_each_member's_sign": {"agree": 0, "disagree": 0, "too_close_to_tell": 3}, "on_each_pair's_order": {"agree": 0, "disagree": 0, "too_close_to_tell": 3}, "mean_difference": 0.0, "mean_absolute_difference_as_percent_of_the_mean_size": null, "mean_absolute_difference_in_changes_between_members_as_percent_of_their_mean_size": null}, "LAK against r²SCAN": {"on_each_member's_sign": {"agree": 0, "disagree": 0, "too_close_to_tell": 3}, "on_each_pair's_order": {"agree": 0, "disagree": 0, "too_close_to_tell": 3}, "mean_difference": 0.0, "mean_absolute_difference_as_percent_of_the_mean_size": null, "mean_absolute_difference_in_changes_between_members_as_percent_of_their_mean_size": null}}}, {"quantity": "the gap between the cell's own filled and empty bands, at the undoped lattice, in eV", "methods_and_checks": ["Plane-wave PAW calculations in VASP 6.6.1 (our patched build) of ordered supercells with the undoped lattice, on r²SCAN's structures (with rVV10 in a layered host), with no spin–orbit coupling. Our own script unfolds their bands onto the host's. It's over the k-points that were run, and counts the dopant's own bands. It's negative where they overlap, and isn't given where the carriers are clearly free or a band is partly filled."], "members": [{"member": "1.56% of the Ti sites (4.6×10²⁰ cm⁻³)", "r²SCAN": 2.563, "TASK": 3.01, "LAK": 2.757}, {"member": "3.12% of the Ti sites (9.1×10²⁰ cm⁻³)", "r²SCAN": 2.575, "TASK": 3.022, "LAK": 2.772}, {"member": "6.25% of the Ti sites (1.8×10²¹ cm⁻³)", "HSE06": 3.649, "r²SCAN": 2.586, "TASK": 3.036, "LAK": 2.782}], "agreement": {"margin": 0.01, "all methods": {"on_each_member's_sign": {"agree": 3, "disagree": 0}, "on_each_pair's_order": {"agree": 2, "disagree": 0, "too_close_to_tell": 1}}, "TASK against r²SCAN": {"on_each_member's_sign": {"agree": 3, "disagree": 0}, "on_each_pair's_order": {"agree": 3, "disagree": 0}, "mean_difference": 0.448, "mean_absolute_difference_as_percent_of_the_mean_size": 17.4, "mean_absolute_difference_in_changes_between_members_as_percent_of_their_mean_size": 13.0}, "LAK against r²SCAN": {"on_each_member's_sign": {"agree": 3, "disagree": 0}, "on_each_pair's_order": {"agree": 2, "disagree": 0, "too_close_to_tell": 1}, "mean_difference": 0.196, "mean_absolute_difference_as_percent_of_the_mean_size": 7.6, "mean_absolute_difference_in_changes_between_members_as_percent_of_their_mean_size": 13.0}}}, {"quantity": "the change in the gap between the host's band edges, at the undoped lattice, in eV", "methods_and_checks": ["Plane-wave PAW calculations in VASP 6.6.1 (our patched build) of ordered supercells with the undoped lattice, on r²SCAN's structures (with rVV10 in a layered host), with no spin–orbit coupling. Our own script unfolds their bands onto the host's. None of these functionals has the carriers' dynamical screening, which narrows a real doped crystal's gap, and only the hybrid has part of their exchange. The gap's narrowing by carriers missed our check: for Si in β-Ga₂O₃ and Zn in GaAs, HSE06 gave only about 12% of that inferred from measurements, and the meta-GGAs about 5%. For 11 isovalent dopants in tetrahedral hosts and In₂O₃, HSE06's change of gap, with the lattice free, always had the measured sign, and a median error of 0.02 eV, or 18% (15 to 34% in the meta-GGAs). It missed our check on the differences between one host's dopants. The array's shape matters. For 147 dopants in two shapes of cell, scaled to one concentration, r²SCAN's change of gap differed by a median of 0.012 eV (28% of it), and for one in ten by over 0.04 eV, or more than its own size. The edges are the host's own, at 0.86 of the way from Γ to X and at Γ, and each is the mean of any states that the dopant splits, at one k-point of the cell. Its own states, a split-off one or another valley may lie further into the gap."], "members": [{"member": "1.56% of the Ti sites (4.6×10²⁰ cm⁻³)", "r²SCAN": 0.017, "TASK": 0.019, "LAK": 0.018}, {"member": "3.12% of the Ti sites (9.1×10²⁰ cm⁻³)", "r²SCAN": 0.032, "TASK": 0.038, "LAK": 0.032}, {"member": "6.25% of the Ti sites (1.8×10²¹ cm⁻³)", "HSE06": 0.06, "r²SCAN": 0.053, "TASK": 0.059, "LAK": 0.057}], "agreement": {"margin": 0.01, "all methods": {"on_each_member's_sign": {"agree": 3, "disagree": 0}, "on_each_pair's_order": {"agree": 3, "disagree": 0}}, "TASK against r²SCAN": {"on_each_member's_sign": {"agree": 3, "disagree": 0}, "on_each_pair's_order": {"agree": 3, "disagree": 0}, "mean_difference": 0.00467, "mean_absolute_difference_as_percent_of_the_mean_size": 13.7, "mean_absolute_difference_in_changes_between_members_as_percent_of_their_mean_size": 11.1}, "LAK against r²SCAN": {"on_each_member's_sign": {"agree": 3, "disagree": 0}, "on_each_pair's_order": {"agree": 3, "disagree": 0}, "mean_difference": 0.00167, "mean_absolute_difference_as_percent_of_the_mean_size": 4.9, "mean_absolute_difference_in_changes_between_members_as_percent_of_their_mean_size": 11.1}}}, {"quantity": "the change in the gap once the lattice is free, in eV", "methods_and_checks": ["Plane-wave PAW calculations in VASP 6.6.1 (our patched build) of ordered supercells with the undoped lattice, on r²SCAN's structures (with rVV10 in a layered host), with no spin–orbit coupling. Our own script unfolds their bands onto the host's. None of these functionals has the carriers' dynamical screening, which narrows a real doped crystal's gap, and only the hybrid has part of their exchange. The gap's narrowing by carriers missed our check: for Si in β-Ga₂O₃ and Zn in GaAs, HSE06 gave only about 12% of that inferred from measurements, and the meta-GGAs about 5%. For 11 isovalent dopants in tetrahedral hosts and In₂O₃, HSE06's change of gap, with the lattice free, always had the measured sign, and a median error of 0.02 eV, or 18% (15 to 34% in the meta-GGAs). It missed our check on the differences between one host's dopants. The array's shape matters. For 147 dopants in two shapes of cell, scaled to one concentration, r²SCAN's change of gap differed by a median of 0.012 eV (28% of it), and for one in ten by over 0.04 eV, or more than its own size. The edges are the host's own, at 0.86 of the way from Γ to X and at Γ, and each is the mean of any states that the dopant splits, at one k-point of the cell. Its own states, a split-off one or another valley may lie further into the gap. To that is added the undoped host's change of gap, in r²SCAN, under the strain that would free the doped cell."], "members": [{"member": "1.56% of the Ti sites (4.6×10²⁰ cm⁻³)", "r²SCAN": 0.017, "TASK": 0.019, "LAK": 0.018}, {"member": "3.12% of the Ti sites (9.1×10²⁰ cm⁻³)", "r²SCAN": 0.032, "TASK": 0.038, "LAK": 0.032}, {"member": "6.25% of the Ti sites (1.8×10²¹ cm⁻³)", "HSE06": 0.058, "r²SCAN": 0.051, "TASK": 0.057, "LAK": 0.055}], "agreement": {"margin": 0.01, "all methods": {"on_each_member's_sign": {"agree": 3, "disagree": 0}, "on_each_pair's_order": {"agree": 3, "disagree": 0}}, "TASK against r²SCAN": {"on_each_member's_sign": {"agree": 3, "disagree": 0}, "on_each_pair's_order": {"agree": 3, "disagree": 0}, "mean_difference": 0.00467, "mean_absolute_difference_as_percent_of_the_mean_size": 14.0, "mean_absolute_difference_in_changes_between_members_as_percent_of_their_mean_size": 11.8}, "LAK against r²SCAN": {"on_each_member's_sign": {"agree": 3, "disagree": 0}, "on_each_pair's_order": {"agree": 3, "disagree": 0}, "mean_difference": 0.00167, "mean_absolute_difference_as_percent_of_the_mean_size": 5.0, "mean_absolute_difference_in_changes_between_members_as_percent_of_their_mean_size": 11.8}}}, {"quantity": "the lattice's mean linear strain over the dopants' density, in Å³", "methods_and_checks": ["r²SCAN in VASP 6.6.1 (our patched build): the stress of an ordered supercell, relaxed at the undoped lattice, over the host's stiffness. Against measured lattices, for 17 dopants in Si, Ge, diamond, GaAs, GaSb and two oxides, the median error in the strain over the dopants' density was 0.25 Å³, or 9%, with every sign right, which passed our check. In those oxides, Nb's in SrTiO₃ was 1% too large, and Sn's in In₂O₃ 37% too small. It has no layered host."], "members": [{"member": "1.56% of the Ti sites (4.6×10²⁰ cm⁻³)", "r²SCAN": 2.38}, {"member": "3.12% of the Ti sites (9.1×10²⁰ cm⁻³)", "r²SCAN": 2.39}, {"member": "6.25% of the Ti sites (1.8×10²¹ cm⁻³)", "r²SCAN": 2.42}]}]}